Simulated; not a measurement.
{"formula": "Ho6MnTe2", "space_group": "P-62m", "property": "Bader charges", "method": {"name": "r²SCAN+rVV10, with Bader's analysis of the density", "program": "our DFT code", "known_error": "In our tests on ten compounds of lanthanides with 4f in the core, our DFT code's charge on the lanthanide was 0.03 to 0.08 e higher than VASP's, and no other element's differed by more."}, "notes": ["Sites are numbered by element in the order of the structure's list, and are given only where an element's atoms differ by 0.05 e or more.", "A Bader charge is not an oxidation state: in a salt it's usually smaller, and in an alloy it also counts how the atoms share the space.", "Our own script averages the atoms' charges, and gives any maximum of the density on a bond between two like atoms of a non-metal or metalloid to those atoms.", "Electrons between the atoms, as in an electride, count as an atom's unless the density has a maximum there.", "The values leave out spin–orbit coupling.", "The remaining notes are on the crystal's structure and ground state.", "Ho is calculated as trivalent, with its 4f electrons held in the core, so their moment and levels are left out. Its PAW file is pslibrary's, regenerated with an added f projector that was set by agreement with VASP.", "The ground state's values with spin–orbit coupling are our DFT code's without it, plus the changes that VASP finds in r²SCAN, since our DFT code can't add it with our PAW files that hold 4f electrons in the core.", "r²SCAN+rVV10 can give a metal moments that are too large, or that the real one lacks, and can choose the wrong order."], "values": {"mean_charges_e": {"Ho": 0.94, "Mn": -2.21, "Te": -1.71}, "charges_of_unlike_sites_e": {"Ho1": 1.01, "Ho2": 0.87}, "mean_basin_volumes_Å3": {"Ho": 21.9, "Mn": 30.7, "Te": 37.6}}, "structure": {"cell": {"a": 8.173, "c": 4.1}, "sites": [["Ho", "3f", 0.3966, 0, 0], ["Ho", "3g", 0.7599, 0, 0.5], ["Mn", "1a", 0, 0, 0], ["Te", "2d", "1/3", "2/3", 0.5]], "relaxed_in": "r²SCAN+rVV10", "starting_structure": "a calculated one from the Materials Project"}, "ground_state": {"method": "r²SCAN+rVV10", "program": "our DFT code", "energy_above_hull_meV_per_atom": 0, "magnetic_order_without_4f_moments": "ferrimagnetic"}, "run_times": {"this_property": ["Our DFT code, r²SCAN+rVV10 single point with Bader charges (9 atoms, 432 k-points, spin-polarised): 58 s on 16 vCPUs (AMD EPYC)."]}}